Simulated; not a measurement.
{"formula": "Mg2WMoN4", "space_group": "P-6m2", "property": "orbital make-up of the electronic states", "method": {"name": "r²SCAN, with Löwdin's projections of the states", "program": "our DFT code", "known_error": "In our tests on 61 crystals, our DFT code and VASP agreed within 0.05 eV on a centre and 1 point on a share nine times in ten, but another choice of orbitals often changes a share by 10 to 60% of itself, and typically moves a centre by 0.1 eV, or by 0.3 for an early metal's d and 0.7 for a metal's p."}, "notes": ["Our DFT code projects the states on free atoms' orbitals, made orthogonal by Löwdin's method, and our own script averages over energy, so counts and shares are approximate.", "A shell's centre is the mean energy of the middle 80% of its filled states, over all its element's atoms, and its marks are the means around their 10% and 90% points. Its count includes its share of the bonds, so a formally empty shell has one too.", "What a shell has below the lowest energy that is counted, as in the 2s bands of N, O and F, is left out, so its count can be short.", "Energies are from the valence-band top, and states are counted down to −12 eV. A shell may have gaps between its marks, so its centre is a mean and needn't be a level. Weight in a distant band can pull a mark far out, and the centre too.", "The shares of the highest filled and the lowest empty state are means over any states that are degenerate with them. Those within 0.3 eV can differ, since a flatter band nearby can outweigh that state.", "The rest of the states lies in shells that aren't named, such as most elements' outer s, or in no orbital, as between the atoms. Most metals' empty p shells aren't projected on, so their neighbours' counts and shares take in part of that weight.", "These states are calculated without spin–orbit coupling, which would split W 5d."], "structure": {"cell": {"a": 2.909, "c": 10.546}, "sites": [["Mg", "2g", 0, 0, 0.2505], ["W", "1c", "1/3", "2/3", 0], ["Mo", "1f", "2/3", "1/3", 0.5], ["N", "2h", "1/3", "2/3", 0.3777], ["N", "2i", "2/3", "1/3", 0.1231]], "relaxed_in": "r²SCAN", "starting_structure": "a calculated one from the Open Quantum Materials Database"}, "values": {"filled_shells": {"W 5d": {"electrons_per_atom": 4.0, "centre_eV": -4.73, "lower_mark_eV": -8.1, "upper_mark_eV": -1.8}, "Mo 4d": {"electrons_per_atom": 4.3, "centre_eV": -4.68, "lower_mark_eV": -7.7, "upper_mark_eV": -1.9}, "N 2p": {"electrons_per_atom": 4.4, "centre_eV": -5.25, "lower_mark_eV": -7.8, "upper_mark_eV": -3.0}}, "shares_within_0.3_eV_of_the_valence_band_top_percent": {"N 2p": 41, "W 5d": 39, "Mo 4d": 16, "the rest": 4}, "shares_within_0.3_eV_of_the_conduction_band_bottom_percent": {"Mo 4d": 79, "N 2p": 17, "the rest": 4}, "shares_of_the_highest_filled_state_percent": {"N 2p": 41, "W 5d": 35, "Mo 4d": 20, "the rest": 4}, "shares_of_the_lowest_empty_state_percent": {"Mo 4d": 80, "N 2p": 16, "the rest": 4}}, "ground_state": {"method": "r²SCAN", "program": "our DFT code", "energy_above_hull_meV_per_atom": 0, "magnetic_order": "none"}, "notes_on_the_results": {"notes": ["The remaining notes are on the crystal's structure and ground state.", "At its size, the gap in r²SCAN is typically 20 to 40% too narrow, by our tests, and can be under half the real one."]}, "run_times": {"this_property": ["Our DFT code, r²SCAN single point with density of states (8 atoms, 432 k-points, 2,904-point k-mesh for the density of states): 26 s on 4 vCPUs (AMD EPYC)."]}}